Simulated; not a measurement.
{"material": "A free film of α-PbO₂-type (Pbcn) TiO2 with (110) faces, 6 layers of cations thick, at its crystal's own lattice, bare", "series": ["A free film of α-PbO₂-type (Pbcn) TiO2 with (110) faces, at its crystal's own lattice, bare. What changes is the thickness.", "A free film of a compound in the phase α-PbO₂-type (Pbcn) with (110) faces, 6 layers of cations thick, at its crystal's own lattice, bare. What changes is the compound."], "method": "Plane-wave PAW DFT in VASP 6.6.1, with static nuclei and a 600 eV cutoff, on a neutral periodic film of Ti24O48 with 14 Å of vacuum and a dipole correction. It was cut from the crystal's r²SCAN+rVV10 structure (indexed on a cell of 4.535, 5.497 and 4.885 Å at 90.0°, 90.0° and 90.0°), with a face of 4.885 × 7.126 Å at 90.0°. Energies are on a 3×1 k-mesh that is shifted off Γ. Levels are on a 4×2 one with Γ, which can miss a band's edge, and so are HSE06's energies, as differences from r²SCAN+rVV10's. One-shot HSE06 is HSE06's energy and levels on r²SCAN+rVV10's orbitals, without self-consistency. There is no vibrational energy, substrate or electrode. The learned potential PET-MAD, with an electrostatic term of ours, relaxed 366 arrangements of a face on 2 cuts of the crystal, with the inside held, and then 15 whole films. With its steps, r²SCAN+rVV10 relaxed 2 structures, and this is the lowest that keeps the phase. The others ended +0.04 eV from it. No larger cell was searched, and no other phase unless the film fell into it. Every atom was free, with no symmetry. The other functionals' values are single points on that structure and on its crystal's. By our own marks, a film keeps its phase if at most a twentieth of its middle layers' bonds break, as few are new, and as vectors they lie within 0.35 Å of the crystal's on average. A bond that moves by over 1.2 Å counts as broken.", "known_errors": ["r²SCAN+rVV10's bare surface energies, as means over Wulff shapes, against 17 measured on oxides, nearly all by calorimetry on powders: 28% off on average (our mark is 25%), and 7 are too large in size; the changes between them are 79% off (mark 50%), and 37 of 49 go the right way. This missed our marks. The measurements disagree too: monoclinic ZrO2 has 3.45 J/m² by its heat of solution (Radha et al., 2009), and 1.93 by that of adsorbing water (Drazin and Castro, 2015).", "r²SCAN+rVV10's shifts of the outer atoms, against 18 from diffraction on TiO2, Al2O3, MgO and ZnO: 64% off on average (our mark is 40%), and 12 are too large in size; 16 of 18 have the right sign. This missed our marks.", "The crystals' ionisation energies in HSE06, one-shot or self-consistent, against 9 from photoemission on oxides and GaN: 7% off on average (our mark is 10%), and 3 are too large in size; the changes between them are 71% off (mark 50%), and 24 of 27 go the right way. This missed our marks.", "A search with twice the effort, from another seed, found a lower form, by over 0.02 J/m², in 0 of 40 bare films that keep their phase. The largest gain was 0.00 J/m², or 0% of their mean surface energy.", "The records give the forms so found, but a film with no such start may have missed as much.", "In PBEsol, Quantum ESPRESSO's energies for each area differ from VASP's by 1.1% on average, in 82 of our bare films.", "On average over the 83 of our bare TiO2 films that had both, one-shot HSE06 differs from self-consistent HSE06 by 1.2% in the energy for each area, -0.04 eV (-0.4%) in the ionisation energy and +0.40 eV (+10.1%) in the gap.", "All these functionals put the anatase, brookite and α-PbO₂-type crystals under rutile, but calorimetry has the first two 27 and 7 meV per cation over it (Ranade et al., 2002), so comparisons of TiO2's phases are biased against rutile."], "thickness_at_the_crystal's_density_nm": 2.1, "r²SCAN+rVV10_phase": "Of the 60 bonds that its middle has as cut, it has broken 0, and it has made 0 new. As vectors they lie 0.04 Å from the crystal's. The coordination there is 5.7. So it keeps its phase.", "energies": {"about": "The film's energy over that of its crystal, for the area of its two faces, so it's their mean.", "surface_energy_J_per_m2": {"r²SCAN+rVV10": 1.408, "r²SCAN": 1.186, "PBEsol": 1.04, "LDA": 1.201, "one-shot HSE06": 1.017, "spread_as_percent_of_the_main_value": 28}, "the_compound's_usual_phase": "rutile (P4₂/mnm)", "the_film's_energy_over_that_phase's_crystal_meV_per_cation": {"r²SCAN+rVV10": 228.3, "r²SCAN": 195.2, "PBEsol": 165.4, "LDA": 189.2, "one-shot HSE06": 175.4}, "its_own_crystal's_part_of_that_meV_per_cation": {"r²SCAN+rVV10": -26.6, "r²SCAN": -19.5, "PBEsol": -23.0, "LDA": -28.2, "one-shot HSE06": -8.7}}, "r²SCAN+rVV10_stress": {"about": "The film's stress beyond its crystal's, as the mean of its two faces. It's positive where a face would shrink, and x is along the cell's first axis.", "surface_stress_N_per_m": {"xx": -4.78, "yy": -2.26, "xy": 0.0}}, "levels_eV": {"the_top's_vacuum_over_the_bottom's": {"r²SCAN+rVV10": -0.01, "r²SCAN": -0.01, "PBEsol": 0.0, "LDA": -0.01}, "about_the_edges": "Against the vacuum beside each face. The film's own edges are its last filled and first empty levels, wherever in the film they lie. The crystal's edges are those of the bulk, placed by the mean potential at the middle layers' cations, so they leave out surface states and confinement.", "the_film's_own_edges": {"r²SCAN+rVV10": {"top": {"ionisation_energy": 7.5, "electron_affinity": 4.46}, "bottom": {"ionisation_energy": 7.51, "electron_affinity": 4.46}, "gap": 3.05}, "one-shot HSE06": {"top": {"ionisation_energy": 8.19, "electron_affinity": 3.58}, "bottom": {"ionisation_energy": 8.19, "electron_affinity": 3.58}, "gap": 4.61}}, "the_crystal's_edges": {"r²SCAN+rVV10": {"top": {"ionisation_energy": 7.51, "electron_affinity": 4.46}, "bottom": {"ionisation_energy": 7.52, "electron_affinity": 4.46}, "gap": 3.05}, "one-shot HSE06": {"top": {"ionisation_energy": 8.18, "electron_affinity": 3.58}, "bottom": {"ionisation_energy": 8.18, "electron_affinity": 3.59}, "gap": 4.59}}}, "r²SCAN+rVV10_structure": {"about": "Coordinations are Hoppe's effective ones, with their weighted bond lengths. An anion's charge is Bader's, with its hydrogens'. A face's anions are those down to 1.2 Å under its outer layer of cations.", "space_group_within_0.05_A": "P2_1/c", "its_cut_leaves_two_like_faces": true, "the_crystal": {"coordination": 5.6, "bond_A": 1.941, "bader_charge_e": 2.36, "anions": ["8 O on 3 cations at 1.97 Å, -1.18 e"]}, "layers_of_cations_from_the_top": {"coordination": [5.1, 5.7, 5.7, 5.7, 5.7, 5.1], "bond_A": [1.909, 1.94, 1.942, 1.942, 1.94, 1.909], "bader_charge_e": [2.3, 2.35, 2.36, 2.36, 2.35, 2.3]}, "spacings_between_them_A": [3.474, 3.473, 3.481, 3.473, 3.474], "their_changes_from_the_crystal's_percent": [-0.7, -0.7, -0.5, -0.7, -0.7], "each_face's_anions_and_any_foreign_ones_inside": {"top": ["2 O on 2 cations at 1.84 Å, -1.03 e", "4 O on 3 cations at 1.96 Å, -1.21 e"], "bottom": ["2 O on 2 cations at 1.84 Å, -1.03 e", "4 O on 3 cations at 1.96 Å, -1.21 e"]}, "cell_A": [[4.885, 0.0, 0.0], [0.0, 7.126, 0.0], [0.0, 0.0, 33.7]], "fractional_positions": {"O": "0.9404 0.0731 0.7925; 0.5616 0.5731 0.7925; 0.4206 0.2076 0.7736; 0.0814 0.7076 0.7736; 0.5856 0.8861 0.7487; 0.9164 0.3861 0.7487; 0.4227 0.5216 0.7214; 0.0792 0.0216 0.7214; 0.5823 0.1645 0.6915; 0.9196 0.6645 0.6915; 0.0821 0.3065 0.6669; 0.4197 0.8065 0.6669; 0.5805 0.4799 0.6434; 0.9214 0.9799 0.6434; 0.4202 0.1210 0.6192; 0.0817 0.6210 0.6192; 0.9195 0.2618 0.5877; 0.5825 0.7619 0.5877; 0.4202 0.4023 0.5633; 0.0818 0.9023 0.5632; 0.5811 0.0763 0.5401; 0.9209 0.5763 0.5401; 0.0825 0.2164 0.5159; 0.4195 0.7164 0.5159; 0.9196 0.8573 0.4842; 0.5825 0.3573 0.4842; 0.4210 0.9973 0.4599; 0.0811 0.4973 0.4599; 0.9203 0.1714 0.4368; 0.5818 0.6714 0.4368; 0.4196 0.3118 0.4123; 0.0826 0.8118 0.4123; 0.9204 0.4527 0.3808; 0.5818 0.9527 0.3808; 0.0807 0.0939 0.3566; 0.4216 0.5939 0.3566; 0.9199 0.7673 0.3331; 0.5823 0.2673 0.3331; 0.0825 0.4092 0.3085; 0.4198 0.9092 0.3085; 0.5795 0.5521 0.2786; 0.9229 0.0521 0.2786; 0.4167 0.1877 0.2513; 0.0858 0.6877 0.2513; 0.9209 0.3661 0.2264; 0.5816 0.8661 0.2264; 0.4406 0.5007 0.2075; 0.0619 0.0007 0.2075", "Ti": "0.2216 0.9598 0.7693; 0.2804 0.4598 0.7693; 0.7508 0.6535 0.7463; 0.7512 0.1535 0.7463; 0.2677 0.0470 0.6707; 0.2342 0.5470 0.6707; 0.7518 0.7507 0.6387; 0.7502 0.2507 0.6387; 0.2454 0.1363 0.5690; 0.2566 0.6363 0.5690; 0.7534 0.3440 0.5343; 0.7486 0.8440 0.5343; 0.2535 0.2297 0.4657; 0.2486 0.7296 0.4657; 0.7566 0.9374 0.4310; 0.7455 0.4374 0.4310; 0.2519 0.8231 0.3613; 0.2503 0.3231 0.3613; 0.7679 0.5269 0.3293; 0.7344 0.0269 0.3293; 0.2514 0.4203 0.2537; 0.2510 0.9203 0.2537; 0.7218 0.6140 0.2307; 0.7807 0.1140 0.2307"}}, "run_times": ["a crystal's r²SCAN+rVV10 relaxation in VASP, with steps from PET-MAD (12 atoms): 394 s on 16 vCPUs (AMD EPYC).", "a search of the faces with the learned potential PET-MAD, 3 runs (72 atoms): 105 to 278 s each on 16 vCPUs (AMD EPYC).", "a film's r²SCAN+rVV10 relaxation in VASP, with steps from PET-MAD, 2 runs (72 atoms): 786 to 1,395 s each on 16 vCPUs (AMD EPYC).", "relaxations with the learned potential PET-MAD (72 atoms): 27 s on 8 vCPUs (AMD EPYC).", "a film's single points in VASP, in r²SCAN+rVV10, r²SCAN, PBEsol and the LDA, with Bader's charges by critic2 (72 atoms): 2,381 s on 16 vCPUs (AMD EPYC).", "a film's one-shot HSE06 single point in VASP, after one in r²SCAN+rVV10 (72 atoms): 2,039 s on 32 vCPUs (AMD EPYC).", "a crystal's single points in VASP, in r²SCAN+rVV10, r²SCAN, PBEsol and the LDA, with Bader's charges by critic2, 2 runs (6 to 12 atoms): 170 to 214 s each on 8 vCPUs (AMD EPYC).", "a crystal's one-shot HSE06 single point in VASP, after one in r²SCAN+rVV10, 2 runs (12 atoms): 201 to 297 s each on 16 vCPUs (AMD EPYC, Intel Xeon).", "a crystal's single points in VASP, in r²SCAN+rVV10, r²SCAN, PBEsol and the LDA, with Bader's charges by critic2 (12 atoms): 270 s on 16 vCPUs (AMD EPYC).", "a crystal's r²SCAN+rVV10 relaxation in VASP, with steps from PET-MAD (6 atoms): 218 s on 8 vCPUs (AMD EPYC).", "a crystal's one-shot HSE06 single point in VASP, after one in r²SCAN+rVV10 (6 atoms): 351 s on 8 vCPUs (AMD EPYC)."]}